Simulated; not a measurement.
{"formula": "SrNiAs", "space_group": "P6_3/mmc", "property": "Bader charges", "method": {"name": "r²SCAN, with Bader's analysis of the density", "program": "our DFT code", "known_error": "In our tests on over 100 crystals, our DFT code's and VASP's mean charges of an element differed by 0.01 e in the median, and by about 0.3 e at most, in perchlorates, where our DFT code's match a calculation with all the electrons."}, "notes": ["A Bader charge is not an oxidation state: in a salt it's usually smaller, and in an alloy it also counts how the atoms share the space.", "Our own script averages the atoms' charges, and gives any maximum of the density on a bond between two like atoms of a non-metal or metalloid to those atoms.", "Electrons between the atoms, as in an electride, count as an atom's unless the density has a maximum there."], "caution": "The crystal's structure or ground state is in some doubt; see the notes after the results.", "structure": {"cell": {"a": 4.062, "c": 9.042}, "sites": [["Sr", "2a", 0, 0, 0], ["Ni", "2c", "1/3", "2/3", 0.25], ["As", "2d", "1/3", "2/3", 0.75]], "relaxed_in": "r²SCAN", "starting_structure": "a calculated one from the Open Quantum Materials Database"}, "values": {"mean_charges_e": {"Sr": 1.39, "Ni": -0.3, "As": -1.09}, "mean_basin_volumes_Å3": {"Sr": 18.8, "Ni": 18.4, "As": 27.4}}, "ground_state": {"method": "r²SCAN", "program": "our DFT code", "energy_above_hull_meV_per_atom": 10, "magnetic_order": "ferromagnetic", "kind_of_order_is_decided_in_this_method": false}, "notes_on_the_results": {"notes": ["The remaining notes are on the crystal's structure and ground state.", "The magnetic order is undecided, since the lowest states are too close to rank with confidence. DFT often gives a metal weak moments that the real one lacks, so this one's may not be real."]}, "run_times": {"this_property": ["Our DFT code, r²SCAN single point with Bader charges (6 atoms, 864 k-points, spin-polarised): 64 s on 4 vCPUs (AMD EPYC)."]}}